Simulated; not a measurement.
{"material": "amorphous Ge₄₉Te₃₃Se₁₈", "family": "infrared chalcogenide glasses", "design": {"base": "Ge", "second": "Te", "second_percent": 33, "third": "Se", "third_percent": 18, "fourth": null, "fourth_percent": 0}, "nominal_atomic_percent": {"Ge": 49.0, "Se": 18.0, "Te": 33.0}, "method": "One cell of this glass, which learned potentials quenched from the melt and DFT then relaxed. One cell's values scatter about the glass's. The melts were cooled under a load, which was chosen to bring six trial glasses near their measured densities. So fast a quench leaves more disorder than a real glass has, and the composition may really crystallise or unmix. VASP then calculated the cells in r²SCAN+rVV10 at one k-point, without spin. A cell counts as relaxed if no force is over 0.15 eV/Å. A learned potential proposes how the ions follow a strain or a field, and directions in which it slides are pinned. That can leave one cell's modulus a fifth too high. The moduli are Voigt's averages, an upper bound. Neighbours are counted within 0.4 Å of the sum of their covalent radii but not across four-membered rings, and their means are over the atoms. The mean bond length averages each kind of bond's median. The formation energy is from the elements' crystals and molecules, whose runs had their own cutoff and k-meshes, with no correction. The electrons' responses are plain r²SCAN's. The spectrum is of independent electrons on a finer mesh, with the empty bands raised by HSE06's shift. Tauc's line is fitted where α is 100,000 to 400,000 per cm. The index is at 1550 nm, from that spectrum alone. The index leaves out the defects' absorption, below the Tauc gap or under 0.25 eV in r²SCAN. A nearly gapless cell's index can be a fifth from the others'.", "check_against_measurements": {"summary": "Against measurements on chalcogenide films and glasses, this method's mean error, and its root-mean-square error in a change, were: density 3% low and 4% (32 cases, and 1 with no value); Young's modulus 14% low and 20% (32 cases); index 7% high and 11% (18 cases); dielectric constant κ 4% high and 24% (8 cases, and 2 with no value); Tauc gap 22% low and 29% (27 cases). Over amorphous materials of all sorts, they were 1% high and 2% for 50 bond lengths, and 1% high and 13% for 53 coordination numbers. Between like materials the Tauc gap did no better than predicting no change. There were too few cases to judge dielectric constant κ. No formation energy or thermal conductivity was compared.", "properties": {"density": {"bar": "met", "least_change_taken_as_resolved": "10%"}, "Young's modulus": {"bar": "missed, with an error in a change of 20%, against a bar of 13% and 44% for predicting no change", "least_change_taken_as_resolved": "22%"}, "refractive index": {"bar": "missed, with an error in a change of 11%, against a bar of 3.5% and 22% for predicting no change", "least_change_taken_as_resolved": "13%"}, "mean bond length": {"bar": "missed, with an error in a change of 2.7% among films, against a bar of 2% and 22% for predicting no change", "least_change_taken_as_resolved": "4%"}, "mean coordination number": {"bar": "missed, with an error in a change of 13% (15% among films), against a bar of 10% and 69% for predicting no change", "least_change_taken_as_resolved": "17%"}}, "failed": {"Tauc gap, between like materials": "an error in a change of 29%, against a bar of 9% and 24% for predicting no change"}}, "atoms_in_the_cell": {"Ge": 49, "Se": 18, "Te": 33}, "density_g_per_cm3": 5.34, "mean_coordination": 3.08, "mean_bond_length_angstrom": 2.641, "formation_energy_ev_per_atom": 0.005, "refractive_index": 4.406, "tauc_gap_ev": 0.424, "hse06_gap_between_levels_at_gamma_ev": 0.523, "failures": ["It gave no response to a field. Its gap in r²SCAN is under 0.25 eV, which is too narrow for a finite field.", "It gave no elastic constants. The learned potential, which proposes the ions' moves, kept sliding into other minima."], "structure_from_the_learned_potential": {"cubic_cell_side_angstrom": 14.187, "positions_angstrom": {"Ge": [[0.087, 3.19, 3.441], [9.766, 12.371, 3.02], [13.695, 5.591, 2.923], [7.008, 1.603, 8.169], [1.909, 1.962, 2.258], [4.599, 9.03, 6.069], [10.767, 2.318, 9.192], [0.172, 12.807, 4.411], [13.091, 12.868, 9.474], [11.259, 8.162, 2.465], [3.714, 5.793, 13.367], [12.339, 3.354, 7.33], [8.391, 10.334, 2.697], [6.676, 3.446, 4.141], [3.704, 0.888, 8.364], [9.193, 5.969, 10.602], [3.784, 4.499, 8.887], [4.774, 11.654, 3.956], [0.605, 8.082, 9.193], [8.529, 0.14, 3.808], [11.481, 11.868, 1.313], [1.108, 7.998, 5.156], [11.344, 9.187, 11.275], [1.707, 1.262, 6.248], [12.137, 1.769, 3.661], [11.342, 12.635, 13.111], [8.897, 3.223, 5.761], [10.728, 0.829, 12.368], [5.74, 13.76, 0.841], [13.849, 9.403, 11.561], [10.446, 12.359, 9.745], [10.823, 8.837, 8.889], [1.386, 0.91, 14.16], [12.536, 10.26, 2.911], [3.463, 12.405, 12.292], [6.208, 5.41, 13.221], [4.997, 1.975, 0.332], [5.005, 7.959, 2.435], [6.662, 6.275, 10.83], [8.435, 5.919, 3.402], [5.473, 11.973, 9.46], [6.141, 4.979, 7.486], [1.259, 6.846, 1.643], [9.387, 2.117, 0.303], [6.784, 9.88, 9.311], [0.445, 4.536, 7.196], [12.604, 6.136, 13.0], [3.125, 11.327, 9.28], [0.742, 4.663, 11.067]], "Se": [[1.74, 3.595, 5.336], [5.59, 8.209, 8.164], [9.819, 6.768, 8.387], [5.537, 13.472, 7.636], [6.827, 3.101, 13.413], [2.567, 6.559, 3.697], [13.324, 6.27, 10.042], [10.33, 7.304, 12.373], [9.185, 2.19, 2.84], [6.326, 10.691, 5.567], [3.244, 2.013, 12.914], [2.316, 0.207, 4.035], [1.696, 6.573, 7.327], [1.51, 3.227, 8.968], [13.046, 6.906, 4.77], [9.865, 11.104, 11.822], [8.399, 3.894, 8.098], [11.086, 4.216, 5.44]], "Te": [[13.179, 0.924, 6.424], [5.222, 2.635, 6.307], [7.168, 6.851, 1.056], [8.907, 0.206, 10.376], [2.377, 10.611, 6.967], [13.559, 8.496, 14.055], [7.041, 8.813, 11.647], [5.133, 2.481, 10.133], [11.407, 11.557, 4.958], [4.156, 3.456, 2.34], [5.998, 10.543, 1.721], [9.251, 8.394, 4.328], [12.997, 9.478, 7.663], [3.008, 6.292, 10.87], [5.968, 12.953, 11.821], [8.479, 13.73, 0.255], [9.095, 10.729, 8.042], [2.185, 13.643, 10.197], [11.481, 5.392, 1.447], [1.519, 4.688, 0.116], [12.347, 2.712, 0.841], [9.21, 0.566, 6.292], [10.615, 3.892, 11.333], [13.698, 12.042, 12.06], [3.414, 8.201, 0.241], [6.158, 6.065, 4.913], [2.907, 9.976, 11.487], [5.903, 14.154, 3.571], [0.9, 10.425, 3.108], [13.31, 13.875, 2.166], [12.824, 1.158, 10.597], [2.738, 12.769, 0.548], [9.751, 9.557, 0.638]]}}, "structure_relaxed_by_dft": {"cubic_cell_side_angstrom": 14.191, "positions_angstrom": {"Ge": [[0.15, 3.294, 3.445], [9.824, 12.26, 3.158], [13.718, 5.669, 2.92], [6.95, 1.636, 8.114], [1.888, 1.915, 2.307], [4.82, 9.14, 5.942], [10.735, 2.268, 9.137], [0.161, 12.725, 4.554], [13.005, 12.812, 9.465], [11.233, 8.074, 2.424], [3.632, 5.664, 13.309], [12.236, 3.483, 7.333], [8.323, 10.266, 2.881], [6.518, 3.368, 4.086], [3.696, 0.804, 8.38], [9.209, 5.958, 10.632], [3.696, 4.376, 8.833], [4.817, 11.634, 3.993], [0.772, 8.07, 9.194], [8.553, 0.102, 3.731], [11.389, 11.729, 1.322], [1.043, 8.141, 5.204], [11.334, 9.243, 11.394], [1.51, 1.337, 6.299], [12.25, 1.811, 3.645], [11.33, 12.766, 13.209], [8.802, 3.315, 5.699], [10.858, 1.029, 12.396], [5.762, 13.727, 0.828], [13.906, 9.368, 11.606], [10.38, 12.475, 9.827], [10.856, 8.899, 8.989], [1.362, 0.767, 0.082], [12.571, 10.168, 2.905], [3.546, 12.368, 12.37], [6.131, 5.307, 13.17], [4.969, 1.907, 0.271], [4.992, 7.9, 2.426], [6.639, 6.25, 10.782], [8.304, 5.75, 3.316], [5.499, 11.957, 9.502], [6.031, 5.087, 7.498], [1.314, 6.873, 1.613], [9.534, 2.184, 0.367], [6.827, 9.885, 9.321], [0.353, 4.782, 7.206], [12.631, 6.152, 13.094], [3.145, 11.31, 9.329], [0.743, 4.684, 10.984]], "Se": [[1.674, 3.659, 5.346], [5.793, 8.204, 8.022], [9.872, 6.825, 8.451], [5.541, 13.43, 7.648], [6.83, 3.034, 13.392], [2.558, 6.758, 3.732], [13.399, 6.237, 9.802], [10.295, 7.299, 12.45], [9.479, 2.155, 2.921], [6.602, 10.809, 5.48], [3.154, 1.909, 12.897], [2.261, 0.241, 4.147], [1.888, 6.676, 7.243], [1.411, 3.245, 8.909], [13.061, 6.871, 4.867], [9.847, 11.21, 11.908], [8.234, 3.988, 8.059], [11.005, 4.347, 5.437]], "Te": [[12.915, 0.967, 6.289], [5.081, 2.662, 6.278], [7.134, 6.765, 0.982], [8.836, 0.346, 10.379], [2.558, 10.613, 6.952], [13.596, 8.503, 0.01], [7.022, 8.789, 11.645], [5.03, 2.395, 10.16], [11.509, 11.413, 5.043], [4.127, 3.454, 2.257], [5.977, 10.509, 1.709], [9.259, 8.204, 4.301], [13.056, 9.565, 7.776], [3.085, 6.234, 10.792], [6.054, 12.962, 11.877], [8.551, 13.774, 0.355], [9.126, 10.789, 8.097], [2.217, 13.625, 10.271], [11.508, 5.389, 1.4], [1.367, 4.706, 0.054], [12.394, 2.64, 0.525], [9.066, 0.655, 6.283], [10.828, 3.961, 11.186], [13.681, 12.036, 12.057], [3.464, 8.11, 0.18], [6.021, 5.998, 4.772], [2.906, 9.936, 11.537], [5.881, 14.181, 3.532], [0.946, 10.463, 3.064], [13.283, 13.83, 2.332], [12.857, 1.184, 10.46], [2.902, 12.722, 0.692], [9.705, 9.521, 0.71]]}}, "run_times": ["melt and quench on a learned NEP in LAMMPS, and an anneal on PET-MAD-S 1.6, 6 runs (100 atoms): 792 to 1,772 s each on 4 vCPUs (AMD EPYC, Intel Xeon).", "r²SCAN+rVV10 relaxation in VASP, 5 runs (100 atoms): 545 to 839 s each on 16 vCPUs (AMD EPYC, Intel Xeon).", "r²SCAN response to a field in VASP, with no result: 128 s on 16 vCPUs (AMD EPYC).", "r²SCAN+rVV10 elastic constants in VASP, with no result: 307 s on 16 vCPUs (AMD EPYC).", "HSE06 levels in VASP, 4 runs (100 atoms): 202 to 253 s each on 16 vCPUs (AMD EPYC, Intel Xeon).", "r²SCAN optical spectrum in VASP, 4 runs (100 atoms): 464 to 769 s each on 16 vCPUs (AMD EPYC, Intel Xeon).", "r²SCAN response to a field in VASP, 3 runs (100 atoms): 1,981 to 3,556 s each on 16 vCPUs (AMD EPYC, Intel Xeon).", "r²SCAN+rVV10 force constants in VASP, 3 runs (100 atoms): 561 to 768 s each on 16 vCPUs (AMD EPYC).", "r²SCAN+rVV10 elastic constants in VASP, 4 runs (100 atoms): 1,130 to 1,363 s each on 16 vCPUs (AMD EPYC)."]}